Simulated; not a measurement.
{"series": "The ions of Ru(O)X2, in the gas", "what_changes": "the ligand X", "about": "These values are gathered from the members' own records, and the series may have further members that aren't given here. A pair of members is compared in the methods that have both. The methods disagree on it if two put it in opposite orders, each by more than any stated margin, and it's otherwise too close to tell if one is within that margin. Signs are counted likewise. A percentage is null where the mean size is within the margin. Agreement between methods doesn't show that they're right.", "quantities": [{"quantity": "the vertical ionisation energy, in eV", "methods_and_checks": ["Single points in PySCF, in a triple-zeta basis with diffuse functions (quadruple zeta for CCSD(T)), on ωB97X-D3(BJ) structures, with a shared spin–orbit shift and, unless the value is vertical, zero-point energy. A member may never have been made. The check that follows covers only the members that are marked as within it. On 24 measured vertical ionisation energies of transition metals' compounds (d⁰ and d¹⁰ halides and oxides, metallocenes and two carbonyls), ωB97M-V is off by a mean of 0.22 eV (2.3%), which passes the limit of 5% that was set beforehand, as do its trends."], "members": [{"member": "Ru(O)H2 (X = H)", "note": "In the reference determinant of CCSD(T), Ru(O)H2⁺ at the neutral's structure is a mixture of spins (⟨S²⟩ is 0.96, against 0.75 for a pure doublet), which makes CCSD(T) less sure.", "ωB97M-V": 9.31, "PBE0-D3(BJ)": 9.38, "r²SCAN-D4": 9.34, "B2GP-PLYP-D3(BJ)": 8.96, "CCSD(T)": 9.15}, {"member": "RuOF2 (X = F)", "note": "In the reference determinant of B2GP-PLYP-D3(BJ), RuOF2⁺ at the neutral's structure is a mixture of spins (⟨S²⟩ is 1.04, against 0.75 for a pure doublet), which makes B2GP-PLYP-D3(BJ) less sure.", "ωB97M-V": 10.87, "PBE0-D3(BJ)": 10.66, "r²SCAN-D4": 10.31, "B2GP-PLYP-D3(BJ)": 11.14, "CCSD(T)": 10.75}, {"member": "RuOCl2 (X = Cl)", "note": "The methods disagree on the spin of RuOCl2: the triplet is lower in r²SCAN-D4, by up to 0.03 eV. The relaxed RuOCl2 is taken as the singlet in every method. In the reference determinant of B2GP-PLYP-D3(BJ), RuOCl2⁺ at the neutral's structure is a mixture of spins (⟨S²⟩ is 1.00, against 0.75 for a pure doublet), which makes B2GP-PLYP-D3(BJ) less sure. Its own record has more doubts.", "ωB97M-V": 10.07, "PBE0-D3(BJ)": 9.83, "r²SCAN-D4": 9.5, "B2GP-PLYP-D3(BJ)": 10.08, "CCSD(T)": 9.81}, {"member": "RuOBr2 (X = Br)", "note": "The methods disagree on the spin of RuOBr2: the triplet is lower in r²SCAN-D4, by up to 0.03 eV. The relaxed RuOBr2 is taken as the singlet in every method. In the reference determinant of B2GP-PLYP-D3(BJ), RuOBr2⁺ at the neutral's structure is a mixture of spins (⟨S²⟩ is 0.97, against 0.75 for a pure doublet), which makes B2GP-PLYP-D3(BJ) less sure. Its own record has more doubts.", "ωB97M-V": 9.68, "PBE0-D3(BJ)": 9.4, "r²SCAN-D4": 9.08, "B2GP-PLYP-D3(BJ)": 9.48, "CCSD(T)": 9.37}, {"member": "RuOI2 (X = I)", "note": "The methods disagree on the spin of RuOI2: the triplet is lower in r²SCAN-D4, by up to 0.02 eV. The relaxed RuOI2 is taken as the singlet in every method. In the reference determinant of B2GP-PLYP-D3(BJ), RuOI2⁺ at the neutral's structure is a mixture of spins (⟨S²⟩ is 0.91, against 0.75 for a pure doublet), which makes B2GP-PLYP-D3(BJ) less sure.", "ωB97M-V": 9.04, "PBE0-D3(BJ)": 8.75, "r²SCAN-D4": 8.47, "B2GP-PLYP-D3(BJ)": 8.57, "CCSD(T)": 8.73}, {"member": "RuO(OH)2 (X = OH, hydroxo)", "note": "The methods disagree on the spin of RuO(OH)2: the singlet is lower in ωB97M-V, by up to 0.05 eV. The relaxed RuO(OH)2 is taken as the triplet in every method. In the reference determinant of CCSD(T), RuO(OH)2⁺ at the neutral's structure is a mixture of spins (⟨S²⟩ is 1.06, against 0.75 for a pure doublet), which makes CCSD(T) and B2GP-PLYP-D3(BJ) less sure.", "ωB97M-V": 9.68, "PBE0-D3(BJ)": 9.61, "r²SCAN-D4": 9.29, "B2GP-PLYP-D3(BJ)": 10.09, "CCSD(T)": 9.4}], "agreement": {"margin": 0.05, "all methods": {"on_each_member's_sign": {"agree": 6, "disagree": 0}, "on_each_pair's_order": {"agree": 11, "disagree": 1, "too_close_to_tell": 3}}, "PBE0-D3(BJ) against ωB97M-V": {"on_each_member's_sign": {"agree": 6, "disagree": 0}, "on_each_pair's_order": {"agree": 13, "disagree": 0, "too_close_to_tell": 2}, "mean_difference": -0.17, "mean_absolute_difference_as_percent_of_the_mean_size": 2.0, "mean_absolute_difference_in_changes_between_members_as_percent_of_their_mean_size": 21.5}, "r²SCAN-D4 against ωB97M-V": {"on_each_member's_sign": {"agree": 6, "disagree": 0}, "on_each_pair's_order": {"agree": 12, "disagree": 1, "too_close_to_tell": 2}, "mean_difference": -0.443, "mean_absolute_difference_as_percent_of_the_mean_size": 4.6, "mean_absolute_difference_in_changes_between_members_as_percent_of_their_mean_size": 32.4}, "B2GP-PLYP-D3(BJ) against ωB97M-V": {"on_each_member's_sign": {"agree": 6, "disagree": 0}, "on_each_pair's_order": {"agree": 13, "disagree": 0, "too_close_to_tell": 2}, "mean_difference": -0.055, "mean_absolute_difference_as_percent_of_the_mean_size": 2.9, "mean_absolute_difference_in_changes_between_members_as_percent_of_their_mean_size": 56.6}, "CCSD(T) against ωB97M-V": {"on_each_member's_sign": {"agree": 6, "disagree": 0}, "on_each_pair's_order": {"agree": 14, "disagree": 0, "too_close_to_tell": 1}, "mean_difference": -0.24, "mean_absolute_difference_as_percent_of_the_mean_size": 2.5, "mean_absolute_difference_in_changes_between_members_as_percent_of_their_mean_size": 12.4}}}, {"quantity": "the adiabatic ionisation energy, in eV", "methods_and_checks": ["Single points in PySCF, in a triple-zeta basis with diffuse functions (quadruple zeta for CCSD(T)), on ωB97X-D3(BJ) structures, with a shared spin–orbit shift and, unless the value is vertical, zero-point energy. A member may never have been made. Each ion has the lowest form that any start reached. Other isomers weren't searched for, and may lie lower. The check that follows covers only the members that are marked as within it. On 23 measured adiabatic ionisation energies of transition metals' compounds (small oxides, carbonyls, Cp compounds and three monofluorides), ωB97M-V is off by a mean of 0.22 eV (2.9%), which passes the limit of 5% that was set beforehand, as do its trends."], "members": [{"member": "Ru(O)H2 (X = H)", "note": "Ru(O)H2⁺ has 1 stretched or broken Ru–H bond (2.52 Å) and 1 new O–H contact at a bonding distance (0.97 Å). So this value isn't comparable with an intact ion's.", "ωB97M-V": 7.85, "PBE0-D3(BJ)": 7.94, "r²SCAN-D4": 8.3, "B2GP-PLYP-D3(BJ)": 8.29, "CCSD(T)": 8.12}, {"member": "RuOF2 (X = F)", "note": "The methods disagree on the spin of RuOF2⁺: the doublet is lower in ωB97M-V, by up to 0.04 eV. The relaxed RuOF2⁺ is taken as the quartet in every method.", "ωB97M-V": 10.87, "PBE0-D3(BJ)": 10.5, "r²SCAN-D4": 10.18, "B2GP-PLYP-D3(BJ)": 10.85, "CCSD(T)": 10.79}, {"member": "RuOCl2 (X = Cl)", "note": "The methods disagree on the spin of RuOCl2: the triplet is lower in r²SCAN-D4, by up to 0.03 eV. The relaxed RuOCl2 is taken as the singlet in every method. In the reference determinant of CCSD(T), RuOCl2 is a mixture of spins (⟨S²⟩ is 0.45, against 0.00 for a pure singlet), which makes CCSD(T) less sure. Its own record has more doubts.", "ωB97M-V": 9.99, "PBE0-D3(BJ)": 9.75, "r²SCAN-D4": 9.47, "B2GP-PLYP-D3(BJ)": 9.97, "CCSD(T)": 9.77}, {"member": "RuOBr2 (X = Br)", "note": "The methods disagree on the spin of RuOBr2: the triplet is lower in r²SCAN-D4, by up to 0.03 eV. The relaxed RuOBr2 is taken as the singlet in every method. In the reference determinant of CCSD(T), RuOBr2 is a mixture of spins (⟨S²⟩ is 0.43, against 0.00 for a pure singlet), which makes CCSD(T) less sure. Its own record has more doubts.", "ωB97M-V": 9.62, "PBE0-D3(BJ)": 9.34, "r²SCAN-D4": 9.07, "B2GP-PLYP-D3(BJ)": 9.4, "CCSD(T)": 9.36}, {"member": "RuOI2 (X = I)", "note": "The methods disagree on the spin of RuOI2: the triplet is lower in r²SCAN-D4, by up to 0.02 eV. The relaxed RuOI2 is taken as the singlet in every method.", "ωB97M-V": 9.05, "PBE0-D3(BJ)": 8.78, "r²SCAN-D4": 8.53, "B2GP-PLYP-D3(BJ)": 8.56, "CCSD(T)": 8.78}, {"member": "RuO(OH)2 (X = OH, hydroxo)", "note": "The methods disagree on the spin of RuO(OH)2: the singlet is lower in ωB97M-V, by up to 0.05 eV. The relaxed RuO(OH)2 is taken as the triplet in every method. In the reference determinant of B2GP-PLYP-D3(BJ), RuO(OH)2⁺ is a mixture of spins (⟨S²⟩ is 1.00, against 0.75 for a pure doublet), which makes B2GP-PLYP-D3(BJ) less sure.", "ωB97M-V": 9.3, "PBE0-D3(BJ)": 9.24, "r²SCAN-D4": 9.01, "B2GP-PLYP-D3(BJ)": 9.36, "CCSD(T)": 9.11}], "agreement": {"margin": 0.05, "all methods": {"on_each_member's_sign": {"agree": 6, "disagree": 0}, "on_each_pair's_order": {"agree": 14, "disagree": 0, "too_close_to_tell": 1}}, "PBE0-D3(BJ) against ωB97M-V": {"on_each_member's_sign": {"agree": 6, "disagree": 0}, "on_each_pair's_order": {"agree": 15, "disagree": 0}, "mean_difference": -0.188, "mean_absolute_difference_as_percent_of_the_mean_size": 2.3, "mean_absolute_difference_in_changes_between_members_as_percent_of_their_mean_size": 16.4}, "r²SCAN-D4 against ωB97M-V": {"on_each_member's_sign": {"agree": 6, "disagree": 0}, "on_each_pair's_order": {"agree": 15, "disagree": 0}, "mean_difference": -0.353, "mean_absolute_difference_as_percent_of_the_mean_size": 5.3, "mean_absolute_difference_in_changes_between_members_as_percent_of_their_mean_size": 35.5}, "B2GP-PLYP-D3(BJ) against ωB97M-V": {"on_each_member's_sign": {"agree": 6, "disagree": 0}, "on_each_pair's_order": {"agree": 14, "disagree": 0, "too_close_to_tell": 1}, "mean_difference": -0.0417, "mean_absolute_difference_as_percent_of_the_mean_size": 2.2, "mean_absolute_difference_in_changes_between_members_as_percent_of_their_mean_size": 30.1}, "CCSD(T) against ωB97M-V": {"on_each_member's_sign": {"agree": 6, "disagree": 0}, "on_each_pair's_order": {"agree": 15, "disagree": 0}, "mean_difference": -0.125, "mean_absolute_difference_as_percent_of_the_mean_size": 2.3, "mean_absolute_difference_in_changes_between_members_as_percent_of_their_mean_size": 17.9}}}, {"quantity": "the adiabatic electron affinity, in eV", "methods_and_checks": ["Single points in PySCF, in a triple-zeta basis with diffuse functions (quadruple zeta for CCSD(T)), on ωB97X-D3(BJ) structures, with a shared spin–orbit shift and, unless the value is vertical, zero-point energy. A member may never have been made. Each ion has the lowest form that any start reached. Other isomers weren't searched for, and may lie lower. The check that follows covers only the members that are marked as within it. On 36 measured adiabatic electron affinities of transition metals' compounds (mostly oxides and carbonyls, with only two halides), ωB97M-V is off by a mean of 0.20 eV (9.8%), which passes the limit of 12% that was set beforehand, as do its trends."], "members": [{"member": "Ru(O)H2 (X = H)", "ωB97M-V": 1.76, "PBE0-D3(BJ)": 1.57, "r²SCAN-D4": 1.51, "B2GP-PLYP-D3(BJ)": 1.58, "CCSD(T)": 1.72}, {"member": "RuOF2 (X = F)", "note": "In the reference determinant of B2GP-PLYP-D3(BJ), RuOF2⁻ is a mixture of spins (⟨S²⟩ is 0.98, against 0.75 for a pure doublet), which makes B2GP-PLYP-D3(BJ) less sure.", "ωB97M-V": 2.64, "PBE0-D3(BJ)": 2.57, "r²SCAN-D4": 2.44, "B2GP-PLYP-D3(BJ)": 2.37, "CCSD(T)": 2.52}, {"member": "RuOCl2 (X = Cl)", "note": "The methods disagree on the spin of RuOCl2: the triplet is lower in r²SCAN-D4, by up to 0.03 eV. The relaxed RuOCl2 is taken as the singlet in every method. In the reference determinant of CCSD(T), RuOCl2 is a mixture of spins (⟨S²⟩ is 0.45, against 0.00 for a pure singlet), which makes CCSD(T) less sure.", "ωB97M-V": 3.11, "PBE0-D3(BJ)": 2.95, "r²SCAN-D4": 2.78, "B2GP-PLYP-D3(BJ)": 2.77, "CCSD(T)": 2.98}, {"member": "RuOBr2 (X = Br)", "note": "The methods disagree on the spin of RuOBr2: the triplet is lower in r²SCAN-D4, by up to 0.03 eV. The relaxed RuOBr2 is taken as the singlet in every method. In the reference determinant of CCSD(T), RuOBr2 is a mixture of spins (⟨S²⟩ is 0.43, against 0.00 for a pure singlet), which makes CCSD(T) less sure.", "ωB97M-V": 3.18, "PBE0-D3(BJ)": 3.0, "r²SCAN-D4": 2.81, "B2GP-PLYP-D3(BJ)": 2.79, "CCSD(T)": 3.03}, {"member": "RuOI2 (X = I)", "note": "The methods disagree on the spin of RuOI2: the triplet is lower in r²SCAN-D4, by up to 0.02 eV. The relaxed RuOI2 is taken as the singlet in every method.", "ωB97M-V": 3.31, "PBE0-D3(BJ)": 3.08, "r²SCAN-D4": 2.89, "B2GP-PLYP-D3(BJ)": 2.83, "CCSD(T)": 3.03}, {"member": "RuO(OH)2 (X = OH, hydroxo)", "note": "The methods disagree on the spin of RuO(OH)2: the singlet is lower in ωB97M-V, by up to 0.05 eV. The relaxed RuO(OH)2 is taken as the triplet in every method.", "ωB97M-V": 2.15, "PBE0-D3(BJ)": 1.96, "r²SCAN-D4": 1.89, "B2GP-PLYP-D3(BJ)": 2.06, "CCSD(T)": 2.2}], "agreement": {"margin": 0.05, "all methods": {"on_each_member's_sign": {"agree": 6, "disagree": 0}, "on_each_pair's_order": {"agree": 12, "disagree": 0, "too_close_to_tell": 3}}, "PBE0-D3(BJ) against ωB97M-V": {"on_each_member's_sign": {"agree": 6, "disagree": 0}, "on_each_pair's_order": {"agree": 14, "disagree": 0, "too_close_to_tell": 1}, "mean_difference": -0.17, "mean_absolute_difference_as_percent_of_the_mean_size": 6.3, "mean_absolute_difference_in_changes_between_members_as_percent_of_their_mean_size": 8.0}, "r²SCAN-D4 against ωB97M-V": {"on_each_member's_sign": {"agree": 6, "disagree": 0}, "on_each_pair's_order": {"agree": 14, "disagree": 0, "too_close_to_tell": 1}, "mean_difference": -0.305, "mean_absolute_difference_as_percent_of_the_mean_size": 11.3, "mean_absolute_difference_in_changes_between_members_as_percent_of_their_mean_size": 13.5}, "B2GP-PLYP-D3(BJ) against ωB97M-V": {"on_each_member's_sign": {"agree": 6, "disagree": 0}, "on_each_pair's_order": {"agree": 13, "disagree": 0, "too_close_to_tell": 2}, "mean_difference": -0.292, "mean_absolute_difference_as_percent_of_the_mean_size": 10.8, "mean_absolute_difference_in_changes_between_members_as_percent_of_their_mean_size": 23.4}, "CCSD(T) against ωB97M-V": {"on_each_member's_sign": {"agree": 6, "disagree": 0}, "on_each_pair's_order": {"agree": 12, "disagree": 0, "too_close_to_tell": 3}, "mean_difference": -0.112, "mean_absolute_difference_as_percent_of_the_mean_size": 4.8, "mean_absolute_difference_in_changes_between_members_as_percent_of_their_mean_size": 17.6}}}, {"quantity": "the peak of the total cross section for ionisation by electrons, in Å²", "methods_and_checks": ["The binary-encounter-Bethe (BEB) model, on PySCF's Hartree–Fock orbitals with its threshold moved to DFT's ionisation energy, or on G₀W₀'s levels from ωB97X-D3(BJ). Both have core potentials beyond Ne. On 1 measured peak cross section of a transition metal's compound, BEB on Hartree–Fock's levels is off by 0.30 Å² (2.0%), but that is too few to judge."], "members": [{"member": "Ru(O)H2 (X = H)", "BEB on Hartree–Fock's levels": 7.09, "BEB on G₀W₀'s levels": 8.38}, {"member": "RuOF2 (X = F)", "BEB on Hartree–Fock's levels": 7.09, "BEB on G₀W₀'s levels": 8.73}, {"member": "RuOCl2 (X = Cl)", "note": "The methods disagree on the spin of RuOCl2: the triplet is lower in r²SCAN-D4, by up to 0.03 eV. The relaxed RuOCl2 is taken as the singlet in every method. In the reference determinant of CCSD(T), RuOCl2 is a mixture of spins (⟨S²⟩ is 0.45, against 0.00 for a pure singlet), which makes CCSD(T) less sure.", "BEB on Hartree–Fock's levels": 11.2, "BEB on G₀W₀'s levels": 13.2}, {"member": "RuOBr2 (X = Br)", "note": "The methods disagree on the spin of RuOBr2: the triplet is lower in r²SCAN-D4, by up to 0.03 eV. The relaxed RuOBr2 is taken as the singlet in every method. In the reference determinant of CCSD(T), RuOBr2 is a mixture of spins (⟨S²⟩ is 0.43, against 0.00 for a pure singlet), which makes CCSD(T) less sure.", "BEB on Hartree–Fock's levels": 12.7, "BEB on G₀W₀'s levels": 14.9}, {"member": "RuOI2 (X = I)", "note": "The methods disagree on the spin of RuOI2: the triplet is lower in r²SCAN-D4, by up to 0.02 eV. The relaxed RuOI2 is taken as the singlet in every method.", "BEB on Hartree–Fock's levels": 15.1, "BEB on G₀W₀'s levels": 17.4}, {"member": "RuO(OH)2 (X = OH, hydroxo)", "note": "The methods disagree on the spin of RuO(OH)2: the singlet is lower in ωB97M-V, by up to 0.05 eV. The relaxed RuO(OH)2 is taken as the triplet in every method.", "BEB on Hartree–Fock's levels": 9.05, "BEB on G₀W₀'s levels": 11.1}], "agreement": {"BEB on G₀W₀'s levels against BEB on Hartree–Fock's levels": {"on_each_member's_sign": {"agree": 6, "disagree": 0}, "on_each_pair's_order": {"agree": 14, "disagree": 0, "too_close_to_tell": 1}, "mean_difference": 1.91, "mean_absolute_difference_as_percent_of_the_mean_size": 18.4, "mean_absolute_difference_in_changes_between_members_as_percent_of_their_mean_size": 11.5}}}, {"quantity": "the mean static electronic polarisability, in Å³", "methods_and_checks": ["ωB97M-V without its VV10 term, in PySCF, with all electrons in x2c-TZVPPall and diffuse functions. The polarisability is the electronic part alone, from the dipole in small static fields. The check that follows covers only the members that are marked as within it. On 16 measured polarisabilities (of hydrides, halides, three metallocenes and OsO4), ωB97M-V is off by a mean of 0.31 Å³ (3.6%), which passes the limit of 6% that was set beforehand, as do its trends."], "members": [{"member": "Ru(O)H2 (X = H)", "ωB97M-V": 6.44}, {"member": "RuOF2 (X = F)", "ωB97M-V": 5.57}, {"member": "RuOCl2 (X = Cl)", "note": "The methods disagree on the spin of RuOCl2: the triplet is lower in r²SCAN-D4, by up to 0.03 eV. The relaxed RuOCl2 is taken as the singlet in every method. In the reference determinant of CCSD(T), RuOCl2 is a mixture of spins (⟨S²⟩ is 0.45, against 0.00 for a pure singlet), which makes CCSD(T) less sure.", "ωB97M-V": 10.4}, {"member": "RuOBr2 (X = Br)", "note": "The methods disagree on the spin of RuOBr2: the triplet is lower in r²SCAN-D4, by up to 0.03 eV. The relaxed RuOBr2 is taken as the singlet in every method. In the reference determinant of CCSD(T), RuOBr2 is a mixture of spins (⟨S²⟩ is 0.43, against 0.00 for a pure singlet), which makes CCSD(T) less sure.", "ωB97M-V": 12.9}, {"member": "RuOI2 (X = I)", "note": "The methods disagree on the spin of RuOI2: the triplet is lower in r²SCAN-D4, by up to 0.02 eV. The relaxed RuOI2 is taken as the singlet in every method.", "ωB97M-V": 17.4}, {"member": "RuO(OH)2 (X = OH, hydroxo)", "note": "The methods disagree on the spin of RuO(OH)2: the singlet is lower in ωB97M-V, by up to 0.05 eV. The relaxed RuO(OH)2 is taken as the triplet in every method.", "ωB97M-V": 7.26}]}]}